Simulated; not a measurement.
{"formula": "MoS2", "space_group": "R3m", "property": "a dopant's or impurity's charge states, levels and formation energy", "of": {"defect": "Pb on Mo's site"}, "series": ["Guests on Mo's site in MoS2 (R3m)", "Pb on Mo's site in different crystals"], "results": {"r²SCAN+rVV10": {"method": {"name": "r²SCAN+rVV10 supercell at one k-point, searched from several starting structures in PBEsol, corrected for its size, and set against HSE06's band edges, with the energies of the states that are stable or nearly so from a larger supercell of 96 atoms at four k-points", "program": "VASP 6.6.1 for the supercells and the alignment of the band edges, and our DFT code for the host's permittivities, gap in HSE06 and competing phases, with our own scripts for the search, the relaxations and the size correction", "known_error": "As it's run here, against 16 measured levels of s and p elements on a site (12 in Si or Ge), this method was 0.09 eV off on average, or 7% of the gap (34% at worst), where guessing mid-gap is 31% off. That passed our mark. It gave no value for 2 more. The tests of the method as it's run here weren't blind: the calculation, and our rules for which values count, were refined after results on those cases had been seen, though nothing was fitted to them. Formation energies were checked only for 8 interstitial 3d metals in Si, and were 0.43 eV (16%) from measured ones on average, and mostly too low.", "formation_energies": "They are VASP's, all lowered by 0.07 eV, which is our DFT code's difference from it on single points at a charge of −1, each with its own elements. That is because VASP's PAW files here are lighter."}, "values": {"host_band_gap_in_HSE06_eV": 1.43, "stable_charges": [0, -1, -2], "transition_levels": [{"charges": "0/-1", "above_valence_band_eV": 0.35, "below_conduction_band_eV": 1.08}, {"charges": "-1/-2", "above_valence_band_eV": 0.73, "below_conduction_band_eV": 0.7}], "formation_energy_with_fermi_level_at_valence_band_top_eV": {"+1": 5.57, "0": 5.22, "-1": 5.57, "-2": 6.3, "-3": 7.99, "-4": 10.04}, "formation_energy_with_fermi_level_in_mid_gap_eV": 4.86, "growth_for_these_energies": {"favours_the_defect": "most", "chemical_potentials_from_elements_at_0_K_eV": {"Pb": -1.34, "Mo": -2.97}, "in_equilibrium_with": ["elemental S", "solid PbS"]}, "unpaired_electrons": {"0": null, "-1": 1, "-2": 0}, "capture_of_a_carrier": {"check_of_the_relaxation_energy": {"method": "r²SCAN+rVV10 in VASP, on its own structures, corrected for each cell's size", "in_the_first_supercell_at_one_k_point_eV": 0.03, "in_96_atoms_with_four_k_points_eV": 0.02}, "charge_before": -2, "captures": "hole", "zero_phonon_line_eV": 0.73, "relaxation_energy_eV": 0.03, "mean_phonon_energy_meV": null, "huang_rhys_factor": null, "classical_barrier_to_nonradiative_capture_eV": null, "emission_peak_if_radiative_eV": 0.7, "emission_width_at_300_K_eV": 0.1}}, "bader_charges": {"method": "Bader's partition of r²SCAN+rVV10's density in our DFT code, on VASP's structures and spins, in units of e. They are usually much smaller than formal charges.", "by_the_cell's_charge": {"0": {"guest": 1.15, "atom_that_it_replaces": 1.33, "nearest_neighbours": [{"element": "S", "count": 6, "mean_charge": -0.65, "in_the_perfect_crystal": -0.66}]}, "−1": {"guest": 1.15, "atom_that_it_replaces": 1.33, "nearest_neighbours": [{"element": "S", "count": 6, "mean_charge": -0.68, "in_the_perfect_crystal": -0.66}]}, "−2": {"guest": 1.16, "atom_that_it_replaces": 1.33, "nearest_neighbours": [{"element": "S", "count": 6, "mean_charge": -0.7, "in_the_perfect_crystal": -0.66}]}}}, "second_code": {"method": "Our DFT code repeated the stable states in r²SCAN+rVV10 as single points on VASP's structures and spins, with its own PAW files and its own energies of the elements. It then searched each for a lower electronic state, with the spin free and the atoms held. The structures, the band edges, any change in a larger supercell and any hydrogen-like estimate are taken from the first calculation, so those aren't checked.", "levels_above_valence_band": {"(0/−1)": {"VASP_eV": 0.35, "dft_eV": 0.33, "difference_as_percent_of_the_gap": -1.0}, "(−1/−2)": {"VASP_eV": 0.73, "dft_eV": 0.7, "difference_as_percent_of_the_gap": -1.9}}, "formation_energy_from_the_elements_in_mid_gap": {"VASP_eV": 6.56, "dft_eV": 6.49, "difference_as_percent": -1.1}, "search_by_charge": {"0": "It found no state more than 0.05 eV lower.", "−1": "It found no state more than 0.05 eV lower.", "−2": "It found no state more than 0.05 eV lower."}}}, "HSE06": {"method": {"name": "HSE06 supercell at one k-point, with the atoms relaxed from where r²SCAN+rVV10 left them after a search in PBEsol, and corrected for its size, with r²SCAN+rVV10's changes of energy in a larger supercell of 96 atoms at four k-points", "program": "Our DFT code, after the semilocal runs in VASP 6.6.1, with our own scripts for the search, the relaxations and the size correction", "known_error": "As it's run here, against 18 measured levels of s and p elements on a site (13 in Si or Ge), this method was 0.08 eV off on average, or 9% of the gap (36% at worst), and mostly too high, where guessing mid-gap is 32% off. That passed our mark. The tests of the method as it's run here weren't blind: the calculation, and our rules for which values count, were refined after results on those cases had been seen, though nothing was fitted to them."}, "values": {"host_band_gap_eV": 1.3, "stable_charges": [0, -1, -2], "transition_levels": [{"charges": "0/-1", "above_valence_band_eV": 0.21, "below_conduction_band_eV": 1.09}, {"charges": "-1/-2", "above_valence_band_eV": 0.56, "below_conduction_band_eV": 0.73}], "capture_of_a_carrier": {"check_of_the_relaxation_energy": {"method": "r²SCAN+rVV10 in VASP, on its own structures, corrected for each cell's size", "in_the_first_supercell_at_one_k_point_eV": 0.03, "in_96_atoms_with_four_k_points_eV": 0.04}, "charge_before": -1, "captures": "electron", "zero_phonon_line_eV": 0.73, "relaxation_energy_eV": 0.04, "mean_phonon_energy_meV": null, "huang_rhys_factor": null, "classical_barrier_to_nonradiative_capture_eV": null, "emission_peak_if_radiative_eV": 0.69, "emission_width_at_300_K_eV": 0.11}}}, "DD-RSH-CAM": {"method": {"name": "DD-RSH-CAM supercell at one k-point, with the atoms relaxed from where r²SCAN+rVV10 left them after a search in PBEsol, and corrected for its size, with r²SCAN+rVV10's changes of energy in a larger supercell of 96 atoms at four k-points", "program": "Our DFT code, after the semilocal runs in VASP 6.6.1, with our own scripts for the search, the relaxations and the size correction", "known_error": "As it's run here, against 16 measured levels of s and p elements on a site (13 in Si or Ge), this method was 0.10 eV off on average, or 10% of the gap (42% at worst), and mostly too high, where guessing mid-gap is 31% off. That passed our mark. It gave no value for 2 more. The tests of the method as it's run here weren't blind: the calculation, and our rules for which values count, were refined after results on those cases had been seen, though nothing was fitted to them."}, "values": {"host_band_gap_eV": 1.32, "stable_charges": [0, -1, -2], "transition_levels": [{"charges": "0/-1", "above_valence_band_eV": 0.23, "below_conduction_band_eV": 1.09}, {"charges": "-1/-2", "above_valence_band_eV": 0.6, "below_conduction_band_eV": 0.72}], "capture_of_a_carrier": {"check_of_the_relaxation_energy": {"method": "r²SCAN+rVV10 in VASP, on its own structures, corrected for each cell's size", "in_the_first_supercell_at_one_k_point_eV": 0.03, "in_96_atoms_with_four_k_points_eV": 0.04}, "charge_before": -1, "captures": "electron", "zero_phonon_line_eV": 0.72, "relaxation_energy_eV": 0.04, "mean_phonon_energy_meV": null, "huang_rhys_factor": null, "classical_barrier_to_nonradiative_capture_eV": null, "emission_peak_if_radiative_eV": 0.68, "emission_width_at_300_K_eV": 0.11}}}}, "agreement": "The functionals r²SCAN+rVV10, HSE06 and DD-RSH-CAM agree that this defect can turn negative (an acceptor level), and that it is stable at a charge of 0, −1 and −2. A level counts here however deep it is, and needn't dope the crystal. Of the levels that can be compared, (0/−1) differs most: r²SCAN+rVV10, HSE06 and DD-RSH-CAM put it 24%, 16% and 17% of the way up their gaps, and differ by 8% of the gap. These results aren't independent: the hybrids start from r²SCAN+rVV10's structures and spins, or from each other's, and try no other charge, and r²SCAN+rVV10 takes HSE06's band edges.", "formation_energy_from_the_elements_in_mid_gap": {"about": "The guest comes from its element at 0 K, and any atom that it replaces returns to its own, so no compound limits their chemical potentials. The Fermi level is in the middle of HSE06's gap, and each method has its own lowest charge there. The elements have r²SCAN's structures and magnetic orders in each method, but for weak moments and moves worth under 0.05 eV, and any change that r²SCAN found in a larger supercell is added in each. Unless it's noted otherwise, the r²SCAN and rev-vdW-DF2 values are VASP's, shifted by our DFT code's difference from it on single points in r²SCAN. The HSE06 value comes from the same code and supercells as its levels, with no dispersion forces. The rev-vdW-DF2 value comes from single points in VASP on r²SCAN's structures and spins, at each charge within 0.5 eV of the lowest in r²SCAN. HSE06's and rev-vdW-DF2's formation energies haven't been checked against measurements. The charge in mid-gap is −1 in r²SCAN+rVV10, −2 in HSE06, −2 in rev-vdW-DF2. HSE06's value rests on elemental Mo, and a hybrid is poorly suited to a metal with partly filled d bands.", "r²SCAN+rVV10": {"program": "VASP, shifted towards our DFT code", "charge": -1, "energy_eV": 6.49}, "HSE06": {"program": "our DFT code", "charge": -2, "energy_eV": 6.62, "by_charge_with_fermi_level_at_valence_band_top_eV": {"0": 7.15, "−1": 7.36, "−2": 7.92}}, "rev-vdW-DF2": {"program": "VASP, shifted towards our DFT code", "charge": -2, "energy_eV": 6.31}, "agreement": {"on_the_sign": "they agree", "spread_eV": 0.31, "spread_as_percent_of_the_mean_size": 5}}, "explaining_quantities": {"about": "These are for the first supercell, and the charges that came out stable, except those whose energy is only an estimate. Each functional relaxes from the last one's structure, and stops once it's predicted to gain under 8 meV more (16 in r²SCAN, after its first step), so distances may be a few hundredths of an Å off its own minimum, or still the last one's. One k-point can split bonds that should be equal, by as much as 6% for a soft centre in a narrow gap, and so a splitting of that size doesn't show a real distortion. A guest's move off its site may be false too. Orbitals are Kohn–Sham ones at the supercell's one k-point, which misses the band edges, and count from that functional's own valence-band top with no correction for the cell's charge, so they aren't transition levels. The nearest atoms needn't all be bonded.", "host_band_edges_on_r²SCAN+rVV10's_structure_with_the_mean_potentials_aligned": {"r²SCAN+rVV10": {"valence_band_top_eV": 0.0, "conduction_band_bottom_eV": 1.03}, "HSE06": {"valence_band_top_eV": -0.29, "conduction_band_bottom_eV": 1.14}}, "host_static_permittivity_in_r²SCAN_principal_values": [5.9, 14.9, 14.9], "r²SCAN+rVV10": {"moments_and_shares": "within VASP's atomic spheres", "nearest_atoms_of_the_replaced_atom_Å": {"S": [2.4, 2.4, 2.4, 2.4, 2.4, 2.4]}, "by_charge": {"0": {"is_settled": false, "nearest_atoms_Å": {"S": [2.6, 2.6, 2.61, 2.61, 2.63, 2.63]}, "guest_off_its_site_Å": 0.06, "largest_move_of_a_host_atom_Å": 0.31, "the_cell's_moment_μB": 2, "moment_on_the_guest_μB": 0.03, "highest_filled_orbital": {"eV": -0.34, "percent_on_the_guest": 5}, "lowest_empty_orbital": {"eV": 0.0, "percent_on_the_guest": 1}}, "-1": {"nearest_atoms_Å": {"S": [2.61, 2.61, 2.61, 2.61, 2.62, 2.62]}, "guest_off_its_site_Å": 0.05, "largest_move_of_a_host_atom_Å": 0.29, "the_cell's_moment_μB": 1, "moment_on_the_guest_μB": 0.02, "highest_filled_orbital": {"eV": -0.19, "percent_on_the_guest": 1}, "lowest_empty_orbital": {"eV": 0.1, "percent_on_the_guest": 4}}, "-2": {"nearest_atoms_Å": {"S": [2.6, 2.6, 2.6, 2.61, 2.61, 2.61]}, "guest_off_its_site_Å": 0.02, "largest_move_of_a_host_atom_Å": 0.25, "the_cell's_moment_μB": 0, "highest_filled_orbital": {"eV": -0.07, "percent_on_the_guest": 4}, "lowest_empty_orbital": {"eV": 0.75, "percent_on_the_guest": 14}}}}, "HSE06": {"moments_and_shares": "Hirshfeld's and Voronoi's, in our DFT code", "nearest_atoms_of_the_replaced_atom_Å": {"S": [2.39, 2.39, 2.39, 2.39, 2.39, 2.39]}, "by_charge": {"0": {"nearest_atoms_Å": {"S": [2.59, 2.59, 2.6, 2.6, 2.63, 2.63]}, "guest_off_its_site_Å": 0.05, "largest_move_of_a_host_atom_Å": 0.32, "the_cell's_moment_μB": 2, "moment_on_the_guest_μB": 0.08, "highest_filled_orbital": {"eV": -0.44, "percent_on_the_guest": 5}, "lowest_empty_orbital": {"eV": 0.37, "percent_on_the_guest": 3}}, "-1": {"nearest_atoms_Å": {"S": [2.59, 2.6, 2.6, 2.6, 2.61, 2.61]}, "guest_off_its_site_Å": 0.05, "largest_move_of_a_host_atom_Å": 0.3, "the_cell's_moment_μB": 1, "moment_on_the_guest_μB": 0.04, "highest_filled_orbital": {"eV": -0.25, "percent_on_the_guest": 2}, "lowest_empty_orbital": {"eV": 0.44, "percent_on_the_guest": 4}}, "-2": {"nearest_atoms_Å": {"S": [2.59, 2.59, 2.59, 2.59, 2.59, 2.59]}, "guest_off_its_site_Å": 0.02, "largest_move_of_a_host_atom_Å": 0.26, "the_cell's_moment_μB": 0, "highest_filled_orbital": {"eV": -0.16, "percent_on_the_guest": 3}, "lowest_empty_orbital": {"eV": 1.21, "percent_on_the_guest": 11}}}}, "DD-RSH-CAM": {"moments_and_shares": "Hirshfeld's and Voronoi's, in our DFT code", "nearest_atoms_of_the_replaced_atom_Å": {"S": [2.39, 2.39, 2.39, 2.39, 2.39, 2.39]}, "by_charge": {"0": {"nearest_atoms_Å": {"S": [2.6, 2.6, 2.6, 2.6, 2.63, 2.64]}, "guest_off_its_site_Å": 0.05, "largest_move_of_a_host_atom_Å": 0.32, "the_cell's_moment_μB": 2, "moment_on_the_guest_μB": 0.08, "highest_filled_orbital": {"eV": -0.42, "percent_on_the_guest": 5}, "lowest_empty_orbital": {"eV": 0.41, "percent_on_the_guest": 3}}, "-1": {"nearest_atoms_Å": {"S": [2.6, 2.6, 2.6, 2.61, 2.61, 2.62]}, "guest_off_its_site_Å": 0.05, "largest_move_of_a_host_atom_Å": 0.31, "the_cell's_moment_μB": 1, "moment_on_the_guest_μB": 0.04, "highest_filled_orbital": {"eV": -0.24, "percent_on_the_guest": 2}, "lowest_empty_orbital": {"eV": 0.48, "percent_on_the_guest": 4}}, "-2": {"nearest_atoms_Å": {"S": [2.6, 2.6, 2.6, 2.6, 2.6, 2.6]}, "guest_off_its_site_Å": 0.02, "largest_move_of_a_host_atom_Å": 0.26, "the_cell's_moment_μB": 0, "highest_filled_orbital": {"eV": -0.14, "percent_on_the_guest": 4}, "lowest_empty_orbital": {"eV": 1.22, "percent_on_the_guest": 11}}}}}, "structure": {"host": {"relaxed_in": "r²SCAN+rVV10", "relaxed_by": "our DFT code", "cell": {"a": 3.175, "c": 18.585}, "sites": [["Mo", "3a", 0, 0, 0], ["S", "3a", 0, 0, 0.2497], ["S", "3a", 0, 0, 0.417]], "starting_structure": "a measured one from the Crystallography Open Database"}, "defect_in_r²SCAN+rVV10": {"supercell_vectors_Å": [[6.351, -3.667, -6.195], [0.0, 7.333, -6.195], [6.351, 3.667, 6.195]], "the_16_nearest_atoms_from_the_guest_by_charge_Å": {"0, not settled": [["S", -1.76, -1.1, 1.57], ["S", 1.75, -1.1, 1.57], ["S", -1.74, -1.09, -1.61], ["S", 1.74, -1.09, -1.61], ["S", 0.0, 2.09, 1.6], ["S", 0.0, 2.07, -1.64], ["Mo", 1.61, 2.85, -0.03], ["Mo", -1.6, 2.85, -0.03], ["Mo", 3.28, -0.1, -0.02], ["Mo", -3.28, -0.1, -0.02], ["Mo", -1.66, -2.9, -0.03], ["Mo", 1.66, -2.9, -0.03], ["S", 3.15, 1.78, 1.51], ["S", -3.15, 1.78, 1.51], ["S", 3.15, 1.78, -1.56], ["S", -3.15, 1.78, -1.56]], "-1": [["S", 0.0, 2.07, 1.58], ["S", 1.76, -1.11, 1.58], ["S", -1.76, -1.11, 1.58], ["S", 1.74, -1.1, -1.61], ["S", -1.74, -1.1, -1.61], ["S", 0.0, 2.05, -1.62], ["Mo", -1.61, 2.84, -0.02], ["Mo", 1.61, 2.84, -0.02], ["Mo", -3.28, -0.07, -0.02], ["Mo", 3.28, -0.07, -0.02], ["Mo", 1.69, -2.89, -0.02], ["Mo", -1.69, -2.89, -0.02], ["S", -3.16, 1.78, 1.51], ["S", 3.16, 1.78, 1.51], ["S", -3.16, 1.78, -1.56], ["S", 3.16, 1.78, -1.56]], "-2": [["S", 0.01, 2.05, -1.6], ["S", 0.01, 2.06, 1.59], ["S", -1.77, -1.06, 1.59], ["S", -1.77, -1.06, -1.6], ["S", 1.78, -1.06, 1.58], ["S", 1.77, -1.06, -1.59], ["Mo", -1.61, 2.86, -0.01], ["Mo", -3.29, -0.05, -0.01], ["Mo", 1.63, 2.86, -0.01], ["Mo", 3.3, -0.05, 0.0], ["Mo", -1.68, -2.86, -0.01], ["Mo", 1.69, -2.86, -0.01], ["S", -3.16, 1.81, 1.52], ["S", 3.17, 1.81, 1.52], ["S", -3.17, 1.81, -1.54], ["S", 3.17, 1.81, -1.54]]}}}, "notes": {"on all the methods": ["Charges from +4 to −4 were calculated, in a supercell of 48 atoms whose images lie 9.6 Å apart. There, at one mean-value k-point, away from Γ, VASP relaxed 72 defect structures with PBEsol, and then, with r²SCAN+rVV10, the best at each charge that the defect held. A relaxation stops, often at its first step in the second functional, once it is predicted to gain under 4 meV more in the first or 8 meV in the second (16 after its first step), and that gain is counted. One that runs out of steps may have up to 50 meV left. The size correction (after Kumagai and Oba) uses a static permittivity of 5.9 to 14.9 by axis. That correction takes the crystal as uniform, and served for the search's comparisons of sites, structures and spins in PBEsol and r²SCAN+rVV10, and for relaxation energies. For the formation energies and levels it was then replaced, in each functional and supercell, by a like correction for a Gaussian charge in a stack of dielectric slabs, one for each layer, with 0.7 Å of vacuum between them and the same overall permittivities. That includes a dipole across the nearest gap between layers, whose size was matched to the far atoms' potentials. None of the tests against measurements used the slabs. Of the structures in PBEsol, 28 began from random distortions, at charges of +1, 0, −1, −2 and −3. Where PBEsol left other forms near the best there, the lowest few were relaxed in r²SCAN+rVV10 too. That stage found no clearly lower state that is counted.", "An electron that might trap itself beside it wasn't sought.", "Only the nearest neighbours are listed, so longer bonds may be left out.", "Every value leaves out spin–orbit coupling, which in r²SCAN+rVV10 narrows the host's gap by 0.03 eV (3%).", "The host was relaxed with its symmetry kept. On a coarser k-mesh that both codes took, VASP's gap with the supercell's PAW files differs from our DFT code's in HSE06 by +0.014 eV (+1.0%), and in DD-RSH-CAM by +0.005 eV (+0.4%).", "DD-RSH-CAM's share of exact exchange comes from the electronic permittivity in r²SCAN, and wasn't made self-consistent. Fitted to the screening in the random-phase approximation on r²SCAN's bands, its inverse range is 1.39 Å⁻¹.", "The search can still miss a lower structure. In 91 settled defects of a random sample, twelve further random starting structures at each charge that they held lowered the least energy at some Fermi level by over 0.1 eV in 11, in r²SCAN's first supercell. The median of those falls was 0.4 eV (17% of the gap), and the largest 1.9 eV. Counting unstable charges too, 27 of 424 states fell by over 0.1 eV. This record's values include no such further random structures.", "To scale any error here, 0.1 eV is 7% of this crystal's gap in HSE06. The tests and other runs of ours that the methods' notes cite mostly used earlier builds of the programs."], "on r²SCAN+rVV10": ["Aligned by the mean electrostatic potential, HSE06's valence-band top lies 0.29 eV below r²SCAN+rVV10's, and its conduction-band bottom 0.11 eV above r²SCAN+rVV10's, whose gap is 1.03 eV with the supercell's settings. Unless it is said below, a deep level stays put while those edges move, so its depth changes by that edge's shift.", "With r²SCAN+rVV10, VASP also relaxed the states that are stable or nearly so in a larger supercell, of 96 atoms whose images lie 12.7 Å apart, and corrected them likewise. That changed their energies by +0.20 eV at 0, +0.17 eV at −1, +0.12 eV at −2 and +0.07 eV at −3. In that cell they and the perfect crystal were last relaxed with four k-points in place of one, which by itself changed their energies by up to 0.26 eV. The results include those changes, while the structures and the relaxation that follows a capture are the first cell's. Any other charge takes the change of the nearest one that was repeated. Counting from the valence-band top, the first cell alone gave (0/−1) at 0.38 eV; (−1/−2) at 0.78 eV. A still larger cell might move the formation energy by up to as much again, either way.", "No positive state was found to be stable in the gap (though the crossing (+1/0) lies only 0.35 eV inside the valence band).", "At a charge of 0, with two unpaired electrons and 76% of the atoms' spin on four Mo, it has 6 S at 2.60 to 2.63 Å, where Mo had 6 S at 2.40 Å. At a charge of −1, with one unpaired electron and 68% of the atoms' spin on two Mo, it has 6 S at 2.61 Å, where Mo had 6 S at 2.40 Å. At a charge of −2, it has 6 S at 2.60 Å, where Mo had 6 S at 2.40 Å.", "At a charge of −2 the defect can capture a hole from the valence-band top, which frees 0.73 eV. The atoms then move, by 0.8 amu^½ Å in mass-weighted distance, and give 0.03 eV to phonons, so the emission peaks at 0.70 eV. They relax too little within the cell for the phonons' energy to be told from noise, but by a classical estimate the band is 0.10 eV wide at half its height at 300 K. As it came, that energy is 34 meV, for a Huang–Rhys factor of 0.9, which is only for information. The two states' parabolas cross 3.9 eV up, which is the classical barrier to capture without light. Any error in HSE06's gap passes into these energies. With so little relaxation the barrier can't be told from noise either. In our tests of an earlier version of this method in GaN, emission peaks were 0.15 to 0.9 eV too low, or 4 to 26% of its gap.", "Each layer's mean position in its plane was held, since in a supercell one defect can make whole layers slide, as it couldn't in a large crystal. The spin isn't settled, since in the first supercell, with no unpaired electrons the charge of 0 lies only about 0.14 eV higher than with two. Spin–orbit coupling is left out, and could move a level in the 6p shell of Pb by half an eV or more, though hardly one in its 6s shell.", "These numbers aren't settled, and are only for information. With the Fermi level at the valence-band top, the formation energy came out at 8.52 eV at a charge of +4 and 7.28 eV at +3.", "With the Fermi level at the valence-band top, the formation energy is 6.41 eV at a charge of +2. By these runs that charge is never stable, and in a larger cell the defect may not keep it.", "At a charge of +1, where it isn't stable, the last carriers may be the band's own, which only so small a cell holds near the defect. The size correction reaches 2.2 eV in the first supercell, so the energy at a charge of −4 is less sure.", "The chemical potentials rest on energies at 0 K in r²SCAN+rVV10, by our DFT code, of the elements, the host and any competing phases, each relaxed within its symmetry and searched for lower magnetic states in small cells. Those phases were picked from lists of known and predicted crystals by earlier calculations and learned potentials' estimates, so one may have been missed. Unmeasured cells that seem to be only the host with a little of the guest weren't counted."], "on HSE06": ["Our DFT code then relaxed the perfect cell and eleven of the defect's structures in HSE06, on the same lattice but without dispersion forces. The perfect cell's atoms moved by up to 0.02 Å, which gained 0.12 eV, and the defect's structures were given the same moves beforehand. The valence-band top and the gap of 1.30 eV are HSE06's by our DFT code for the crystal's own cell, whose atoms were relaxed likewise, but on a k-mesh and with its symmetry kept. That narrowed the gap by 0.13 eV.", "At each structure's end our DFT code searched for a lower electronic state, with the net spin free. The atoms were held in that search, so it can miss a state that is lower only once they have moved. For the states that count it found none more than 0.03 eV lower.", "With r²SCAN+rVV10, VASP also relaxed the states that are stable or nearly so in a larger supercell, of 96 atoms whose images lie 12.7 Å apart, and corrected them likewise. That changed their energies by +0.20 eV at 0, +0.17 eV at −1, +0.12 eV at −2 and +0.07 eV at −3. In that cell they and the perfect crystal were last relaxed with four k-points in place of one, which by itself changed their energies by up to 0.26 eV. HSE06 wasn't run in that cell, and its energies at those charges are given the same changes. Any other charge takes the change of the nearest one that was repeated.", "As the Fermi level rises through the gap, the defect's charge goes from 0 to −1, then −2. (0/−1) lies 0.21 eV above the valence-band top and 1.09 eV below the conduction-band bottom. (−1/−2) lies 0.56 eV above the valence-band top and 0.73 eV below the conduction-band bottom. No positive state was found to be stable in the gap (though the crossing (+1/0) lies only 0.21 eV inside the valence band).", "Counting from the valence-band top, the study from r²SCAN+rVV10's energies, in HSE06's gap of 1.43 eV on r²SCAN's structure, has (0/−1) at 0.35 eV; (−1/−2) at 0.73 eV.", "At a charge of 0, with two unpaired electrons and 71% of the atoms' spin on four Mo, it has 6 S at 2.59 to 2.63 Å, where Mo had 6 S at 2.39 Å. At a charge of −1, with one unpaired electron and 55% of the atoms' spin on two Mo, it has 6 S at 2.60 Å, where Mo had 6 S at 2.39 Å. At a charge of −2, it has 6 S at 2.59 Å, where Mo had 6 S at 2.39 Å.", "The defect's own relaxation in HSE06 gained 0.02 eV at +4, 0.01 eV at +3, 0.04 eV at +2, 0.01 eV at +1, 0.01 eV at 0, 0.01 eV at −1, 0.01 eV at −2, 0.01 eV at −3 and 0.02 eV at −4.", "At a charge of −1 the defect can capture an electron from the conduction-band bottom, which frees 0.73 eV. The atoms then move, by 0.8 amu^½ Å in mass-weighted distance, and give 0.04 eV to phonons, so the emission peaks at 0.69 eV. They relax too little within the cell for the phonons' energy to be told from noise, but by a classical estimate the band is 0.11 eV wide at half its height at 300 K. As it came, that energy is 34 meV, for a Huang–Rhys factor of 1.3, which is only for information. The two states' parabolas cross 2.7 eV up, which is the classical barrier to capture without light. Any error in HSE06's gap passes into these energies. With so little relaxation the barrier can't be told from noise either. This hybrid's light, as it's calculated here, wasn't checked against measurement.", "Each layer's mean position in its plane was held, since in a supercell one defect can make whole layers slide, as it couldn't in a large crystal. Spin–orbit coupling is left out, and could move a level in the 6p shell of Pb by half an eV or more, though hardly one in its 6s shell."], "on DD-RSH-CAM": ["Our DFT code then relaxed the perfect cell and eleven of the defect's structures in DD-RSH-CAM, on the same lattice but without dispersion forces. The perfect cell's atoms moved by up to 0.02 Å, which gained 0.13 eV, and the defect's structures were given the same moves beforehand. The valence-band top and the gap of 1.32 eV are DD-RSH-CAM's by our DFT code for the crystal's own cell, whose atoms were relaxed likewise, but on a k-mesh and with its symmetry kept. That narrowed the gap by 0.13 eV. DD-RSH-CAM's share of exact exchange falls from 100% at short range to 8% at long range, which is the inverse of the crystal's electronic permittivity, and is half way between at 0.3 Å. Where a band edge is made of d levels whose shell isn't full, DD-RSH-CAM's gap can be far too wide: by 1 to 3 eV in the monoxides from MnO to NiO (Liu et al., 2020, J. Phys.: Condens. Matter 32, 015502). In our tests it is 0.7 eV too wide in TiO₂, whose shell is empty, and in LiCoO₂, whose cobalt has no moment, it is 6.5 eV where HSE06 gives 4.2.", "At each structure's end our DFT code searched for a lower electronic state, with the net spin free. The atoms were held in that search, so it can miss a state that is lower only once they have moved. For the states that count it found none more than 0.03 eV lower.", "With r²SCAN+rVV10, VASP also relaxed the states that are stable or nearly so in a larger supercell, of 96 atoms whose images lie 12.7 Å apart, and corrected them likewise. That changed their energies by +0.20 eV at 0, +0.17 eV at −1, +0.12 eV at −2 and +0.07 eV at −3. In that cell they and the perfect crystal were last relaxed with four k-points in place of one, which by itself changed their energies by up to 0.26 eV. DD-RSH-CAM wasn't run in that cell, and its energies at those charges are given the same changes. Any other charge takes the change of the nearest one that was repeated.", "As the Fermi level rises through the gap, the defect's charge goes from 0 to −1, then −2. (0/−1) lies 0.23 eV above the valence-band top and 1.09 eV below the conduction-band bottom. (−1/−2) lies 0.60 eV above the valence-band top and 0.72 eV below the conduction-band bottom. No positive state was found to be stable in the gap (though the crossing (+1/0) lies only 0.18 eV inside the valence band).", "Counting from the valence-band top, the study from r²SCAN+rVV10's energies, in HSE06's gap of 1.4 eV, has (0/−1) at 0.35 eV; (−1/−2) at 0.73 eV. That puts (0/−1) 1.08 eV and (−1/−2) 0.70 eV below HSE06's conduction-band bottom.", "At a charge of 0, with two unpaired electrons and 71% of the atoms' spin on four Mo, it has 6 S at 2.60 to 2.64 Å, where Mo had 6 S at 2.39 Å. At a charge of −1, with one unpaired electron and 61% of the atoms' spin on two Mo, it has 6 S at 2.61 Å, where Mo had 6 S at 2.39 Å. At a charge of −2, it has 6 S at 2.60 Å, where Mo had 6 S at 2.39 Å.", "The defect's own relaxation in DD-RSH-CAM gained 0.02 eV at +4, 0.01 eV at +3, 0.03 eV at +2, 0.01 eV at +1, 0.01 eV at 0, 0.01 eV at −1, 0.01 eV at −2, 0.01 eV at −3 and 0.02 eV at −4.", "At a charge of −1 the defect can capture an electron from the conduction-band bottom, which frees 0.72 eV. The atoms then move, by 0.8 amu^½ Å in mass-weighted distance, and give 0.04 eV to phonons, so the emission peaks at 0.68 eV. They relax too little within the cell for the phonons' energy to be told from noise, but by a classical estimate the band is 0.11 eV wide at half its height at 300 K. As it came, that energy is 34 meV, for a Huang–Rhys factor of 1.2, which is only for information. The two states' parabolas cross 2.8 eV up, which is the classical barrier to capture without light. Any error in DD-RSH-CAM's gap passes into these energies. With so little relaxation the barrier can't be told from noise either. This hybrid's light, as it's calculated here, wasn't checked against measurement.", "Each layer's mean position in its plane was held, since in a supercell one defect can make whole layers slide, as it couldn't in a large crystal. Spin–orbit coupling is left out, and could move a level in the 6p shell of Pb by half an eV or more, though hardly one in its 6s shell."]}, "run_times": ["HSE06 single point, with a search for lower states, in our DFT code (48 atoms): 139 s on 8 vCPUs (AMD EPYC).", "HSE06 relaxation, with a search for lower states, in our DFT code, 12 runs (48 atoms): 68 to 1,566 s each on 8 vCPUs (AMD EPYC, Intel Xeon).", "HSE06 band edges of the host in our DFT code (3 atoms): 7 s on 16 vCPUs (AMD EPYC).", "HSE06 relaxation of the host's own cell in our DFT code (3 atoms): 12 s on 8 vCPUs (AMD EPYC).", "HSE06 band edges of the host in our DFT code (3 atoms): 26 s on 8 vCPUs (Intel Xeon).", "DD-RSH-CAM single point, with a search for lower states, in our DFT code (48 atoms): 165 s on 8 vCPUs (AMD EPYC).", "DD-RSH-CAM relaxation, with a search for lower states, in our DFT code, 12 runs (48 atoms): 103 to 2,663 s each on 8 vCPUs (AMD EPYC, Intel Xeon).", "DD-RSH-CAM band edges of the host in our DFT code (3 atoms): 7 s on 16 vCPUs (AMD EPYC).", "DD-RSH-CAM relaxation of the host's own cell in our DFT code (3 atoms): 15 s on 8 vCPUs (Intel Xeon).", "DD-RSH-CAM band edges of the host in our DFT code (3 atoms): 17 s on 8 vCPUs (Intel Xeon).", "HSE06 single point, with a search for lower states, in our DFT code (48 atoms): 9 s on one H100.", "DD-RSH-CAM single point, with a search for lower states, in our DFT code (48 atoms): 11 s on one H100.", "HSE06 single point of a reference in our DFT code, 2 runs (1 atoms): 11 to 15 s each on 8 vCPUs (AMD EPYC).", "r²SCAN+rVV10 single point, with a search for lower states, in our DFT code, 4 runs (48 atoms): 67 to 144 s each on 8 vCPUs (AMD EPYC, Intel Xeon).", "r²SCAN+rVV10 single point of a reference in our DFT code, 2 runs (1 atoms): 4 s each on 8 vCPUs (AMD EPYC)."]}